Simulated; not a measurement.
{"formula": "Li2YNpF8", "space_group": "I-4", "property": "electric field gradients and quadrupole couplings", "method": {"name": "r²SCAN+U (U = 1 eV on Np)", "program": "dft", "known_error": "In our tests on 74 crystals, none a known magnet or with a U, 83 quadrupole couplings lay typically 10% from the measured ones, but small ones can be far off, and in four salts with nearly degenerate d orbitals Fe's Mössbauer splittings were mostly 1.6 to 3 times too large."}, "notes": ["The gradients are for atoms at rest. Vzz is the tensor's principal value of largest size. A coupling is the size of eQVzz/h, for the isotope's tabulated quadrupole moment Q (Stone, IAEA, INDC(NDS)-0833, 2021). A site's number counts its element's sites in the structure's order.", "Spin–orbit coupling is left out, which can move the gradients at and beside Np. In our tests it moved some heavy elements' by next to nothing, and Bi's in Bi₂Se₃ by over half.", "The remaining notes are on the crystal's structure and ground state.", "The ground state's moments on neptunium are the spins alone, without the orbital moments that spin–orbit coupling brings. The real moments on neptunium, and their order, may be quite different, or they may vanish.", "With spin–orbit coupling a gap in r²SCAN+U is usually too narrow, so it needn't be nearer the real one than the gap without.", "r²SCAN+U can choose the wrong magnetic order, or give one to a crystal that really has none."], "caution": "The crystal's structure or ground state is in some doubt; see the notes after the results.", "structure": {"cell": {"a": 5.23, "c": 11.136}, "sites": [["Li", "2a", 0, 0, 0], ["Li", "2c", 0, 0.5, 0.25], ["Y", "2b", 0, 0, 0.5], ["Np", "2d", 0, 0.5, 0.75], ["F", "8g", 0.1485, 0.2233, 0.3353], ["F", "8g", 0.1691, 0.7232, 0.9243]], "relaxed_in": "r²SCAN+U (U = 1 eV on Np)", "starting_structure": "a calculated one from the Alexandria database"}, "values": {"sites": {"Li1": {"Vzz_1e21_V_per_m2": 0.141, "asymmetry": 0.18, "Vzz_axis": "along c", "isotope": "7Li", "quadrupole_coupling_size_MHz": 0.136, "highest_NQR_line_MHz": 0.068}, "Li2": {"Vzz_1e21_V_per_m2": 0.05, "asymmetry": 0.33, "Vzz_axis": "along c", "isotope": "7Li", "quadrupole_coupling_size_MHz": 0.048, "highest_NQR_line_MHz": 0.025}, "Y": {"Vzz_1e21_V_per_m2": -2.41, "asymmetry": 0.36}, "Np": {"Vzz_1e21_V_per_m2": null}, "F1": {"Vzz_1e21_V_per_m2": -2.91, "asymmetry": 0.28}, "F2": {"Vzz_1e21_V_per_m2": -3.47, "asymmetry": 0.29}}}, "ground_state": {"method": "r²SCAN+U", "program": "dft", "energy_above_hull_meV_per_atom": 31, "magnetic_order": "ferromagnetic", "kind_of_order_is_decided_in_this_method": false}, "notes_on_the_results": {"notes": ["In 10²¹ V/m², Vzz comes out as −20.7 (asymmetry 0.42) at Np. That isn't given as a value, since the f shell may be partly filled, and this calculation can't be relied on for which of its orbitals are filled.", "The gradients are those of the magnetic state, whose order, uneven filling of the orbitals or slight distortion can give a site a gradient or an asymmetry that the structure's symmetry forbids. Where it makes a site's atoms differ, the largest is given. Vzz runs from −2.91 to −2.77 at F1 and from −3.47 to −3.19 at F2. An NQR line leaves out the hyperfine field of that order, which would split it.", "The remaining notes are on the crystal's structure and ground state.", "The magnetic order is undecided, since the lowest states are too close to rank with confidence.", "An order of the f orbitals strains the crystal by up to 0.8% and shifts atoms by up to 0.04 Å, which is averaged out in the structure that is given.", "The electrons with a U may settle in several states, and this is the lowest that a search found in this cell."]}, "run_times": {"this_property": ["r²SCAN+U single point with electric field gradients (12 atoms, 256 k-points, spin-polarised): 41 s on 16 vCPUs (Intel Xeon)."]}}